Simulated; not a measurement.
{"formula": "Na3AsBr6", "space_group": "P2_1/c", "property": "orbital make-up of the electronic states", "method": {"name": "r²SCAN+rVV10, with Löwdin's projections of the states", "program": "our DFT code", "known_error": "In our tests on 61 crystals, our DFT code and VASP agreed within 0.05 eV on a centre and 1 point on a share nine times in ten, but another choice of orbitals often changes a share by 10 to 60% of itself, and typically moves a centre by 0.1 eV, or by 0.3 for an early metal's d and 0.7 for a metal's p."}, "notes": ["Our DFT code projects the states on free atoms' orbitals, made orthogonal by Löwdin's method, and our own script averages over energy, so counts and shares are approximate.", "A shell's centre is the mean energy of the middle 80% of its filled states, over all its element's atoms, and its marks are the means around their 10% and 90% points. Its count includes its share of the bonds, so a formally empty shell has one too.", "Energies are from the valence-band top, and states are counted down to −17 eV. A shell may have gaps between its marks, so its centre is a mean and needn't be a level. Weight in a distant band can pull a mark far out, and the centre too.", "The shares of the highest filled and the lowest empty state are means over any states that are degenerate with them. Those within 0.3 eV can differ, since a flatter band nearby can outweigh that state.", "The rest of the states lies in shells that aren't named, such as most elements' outer s, or in no orbital, as between the atoms. Most metals' empty p shells aren't projected on, so their neighbours' counts and shares take in part of that weight.", "These states are calculated without spin–orbit coupling, which would split Br 4p.", "The remaining notes are on the crystal's structure and ground state.", "The gap of a halide in r²SCAN+rVV10 is typically 25 to 35% too narrow, by our tests."], "structure": {"cell": {"a": 6.944, "b": 7.539, "c": 12.434, "beta": 123.35}, "sites": [["Na", "2a", 0, 0, 0], ["Na", "4e", 0.2045, 0.0996, 0.7453], ["As", "2d", 0.5, 0, 0.5], ["Br", "4e", 0.1193, 0.1749, 0.4317], ["Br", "4e", 0.2661, 0.6975, 0.4272], ["Br", "4e", 0.4096, 0.0501, 0.2639]], "relaxed_in": "r²SCAN+rVV10", "starting_structure": "a calculated one from the Alexandria database"}, "values": {"filled_shells": {"As 4s": {"electrons_per_atom": 2.0, "centre_eV": -9.23, "lower_mark_eV": -14.1, "upper_mark_eV": -0.3}, "As 4p": {"electrons_per_atom": 2.4, "centre_eV": null, "lower_mark_eV": null, "upper_mark_eV": -3.2}, "Br 4p": {"electrons_per_atom": 5.5, "centre_eV": -1.48, "lower_mark_eV": -3.4, "upper_mark_eV": -0.5}}, "shares_within_0.3_eV_of_the_valence_band_top_percent": {"Br 4p": 84, "As 4s": 15, "the rest": 1}, "shares_within_0.3_eV_of_the_conduction_band_bottom_percent": {"As 4p": 54, "Br 4p": 31, "the rest": 15}, "shares_of_the_highest_filled_state_percent": {"Br 4p": 86, "As 4s": 13, "the rest": 1}, "shares_of_the_lowest_empty_state_percent": {"As 4p": 53, "Br 4p": 26, "the rest": 21}}, "ground_state": {"method": "r²SCAN+rVV10", "program": "our DFT code", "energy_above_hull_meV_per_atom": 43, "magnetic_order": "none"}, "notes_on_the_results": {"notes": ["Part of As 4p lies far down, among the s bands, which pull its lower mark down to −11.8 eV, and can pull its centre too, which comes out at −4.31 eV, so neither is given as a value."]}, "run_times": {"this_property": ["Our DFT code, r²SCAN+rVV10 single point with density of states (20 atoms, 48 k-points, 384-point k-mesh for the density of states): 68 s on 16 vCPUs (Intel Xeon)."]}}